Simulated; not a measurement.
{"formula": "PbTe", "space_group": "P6_3/mmc", "property": "lattice thermal conductivity", "of": {"temperature_K": 300}, "method": {"name": "harmonic phonons by finite displacements in r²SCAN+rVV10", "program": "Our DFT code for the forces and phonopy 4.13 for the interpolation, with our own scripts for the force constants and sums", "known_error": "In our tests of r²SCAN, 11 of 136 crystals with a measured structure had an imaginary mode, and in 7 crystals whose lowest mode was at 20i to 73i cm⁻¹, VASP's lay within 9 cm⁻¹ of it."}, "notes": ["The vibrations are calculated without spin–orbit coupling, which can shift them with such heavy atoms.", "The remaining notes are on the crystal's structure and ground state.", "Without spin–orbit coupling, the gap in r²SCAN+rVV10 of a compound of Pb, Bi or Po can be far wider than the real one, as it is in PbTe and Bi₂Te₃.", "With spin–orbit coupling a gap in r²SCAN+rVV10 is usually too narrow, so it needn't be nearer the real one than the gap without."], "caution": "Some of these results are doubtful; see the notes after them.", "structure": {"cell": {"a": 4.421, "c": 8.128}, "sites": [["Pb", "2c", "1/3", "2/3", 0.25], ["Te", "2a", 0, 0, 0]], "relaxed_in": "r²SCAN+rVV10", "starting_structure": "a calculated one from the Alexandria database"}, "values": {"conductivity_W_per_m_K": null}, "ground_state": {"method": "r²SCAN+rVV10", "program": "our DFT code", "energy_above_hull_meV_per_atom": 110, "magnetic_order": "none"}, "notes_on_the_results": {"notes": ["No conductivity was calculated, since the Boltzmann equation needs every phonon to be real.", "There are imaginary modes at 2 of the 8 wavevectors that were calculated. The lowest calculated mode is 57i cm⁻¹ at Γ. It has 62% of its kinetic energy on Te and 38% on Pb, and moves the atoms mostly along c. Te moves furthest. So the crystal would distort at 0 K, unless zero-point motion prevents it. Heat can make such a structure stable, which harmonic phonons can't show.", "The remaining notes are on the crystal's structure and ground state.", "The crystal lies 110 meV per atom above another structure of this formula, a measured one (COD 9011358) in space group Fm-3m.", "Spin–orbit coupling takes the ground state's density of states at the Fermi level from 0.00 to 0.11 per eV per atom."]}, "run_times": {"this_property": ["Our DFT code, r²SCAN+rVV10 single point (4 atoms, 648 k-points): 18 s on 4 vCPUs (Intel Xeon).", "Our DFT code, r²SCAN+rVV10 single point, 17 runs: from 6 s (4 atoms, 648 k-points) to 3.0 min (24 atoms, 108 k-points) on 16 vCPUs, summing to 17 min.", "Our DFT code, r²SCAN DFPT permittivity and Born charges with their ground state (4 atoms, 405 k-points, 1,089-point k-mesh for the density and further k-points of its own for the field's response): 25 s on 16 vCPUs (Intel Xeon).", "phonopy, phonon spectrum and thermal properties from given force constants (4 atoms): 1 s on 4 vCPUs (AMD EPYC).", "phonopy, phonon density of states from given force constants (4 atoms): 2 s on 4 vCPUs (AMD EPYC).", "Together these used 4.6 vCPU-hours."]}}